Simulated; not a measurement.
{"formula": "Hf2TaNi9", "space_group": "P4/mmm", "property": "optical response and colour of a metal", "method": {"name": "r²SCAN", "program": "dft", "known_error": "In our tests on 21 metals, its reflectance near 633 nm missed the measured one by 4 percentage points in the median, but by 19 to 28 in copper, TiN and AuAl₂, and in an earlier test by 38 in VN."}, "notes": ["The spectrum is that of independent particles, without local fields or spin–orbit coupling. The free electrons' damping isn't calculated, but taken as 0.1 eV. The transitions between bands are smeared by 0.1 eV, and their lifetimes, which would smooth peaks and dips, are left out.", "A reflectance is a flat surface's at normal incidence, and the colour is that of its mirror reflection in daylight. They and ε are means over polarisations. The film is free-standing and has that mean ε, and the sunlight is AM1.5G. The sphere is far smaller than the wavelength, and a value for a range is a mean over photon energy. The dip is the lowest clear local minimum from 390 to 750 nm, and its place is only rough.", "The lowest plasmon is taken as the first energy at which ε₁ rises through zero with an ε₂ under 2, or under 5 if that zero is sharp. The strongest peak of energy loss can lie far higher. Over 8 eV ε₁ often grazes zero, so the plasmon can be many eV wide, and another zero could have counted. Its energy hasn't been tested against measurement."], "structure": {"cell": {"a": 3.681, "c": 11.044}, "sites": [["Hf", "2g", 0, 0, 0.3323], ["Ta", "1a", 0, 0, 0], ["Ni", "1c", 0.5, 0.5, 0], ["Ni", "2e", 0, 0.5, 0.5], ["Ni", "2h", 0.5, 0.5, 0.3301], ["Ni", "4i", 0, 0.5, 0.1612]], "relaxed_in": "r²SCAN", "starting_structure": "a calculated one from the Alexandria database"}, "values": {"unscreened_plasma_energy_of_free_electrons_eV": 2.12, "least_unscreened_plasma_energy_over_polarisations_eV": 1.74, "polarisation_of_plasmon_and_onset": "across c", "lowest_plasmon_eV": 16.14, "interband_onset_eV": null, "reflectance_percent": {"450 nm": 61, "550 nm": 64, "633 nm": 60, "650 nm": 59}, "permittivity_at_633_nm": {"ε1": 23, "ε2": 40}, "dip_in_reflectance": {"wavelength_nm": 490, "reflectance_percent": 59}, "interband_ε2": {"0.5 eV": 17, "0.75 eV": 13, "1 eV": 13, "1.25 eV": 18, "1.5 eV": 38, "2 eV": 42, "3 eV": 27, "5 eV": 8.1}, "colour_CIELAB": {"L*": 83, "a*": -1, "b*": 2, "C*": 2}, "sunlight_absorbed_by_an_opaque_piece_percent": 42, "daylight_through_a_10_nm_film_percent": 10, "width_of_hyperbolic_range_eV": 0.0, "absorption_of_a_small_sphere_in_water_um2_per_um3": {"400 to 700 nm": 7.4, "700 to 1350 nm": 1.8}, "mean_interband_ε2_from_800_to_2500_nm": 19}, "ground_state": {"method": "r²SCAN", "program": "dft", "energy_above_hull_meV_per_atom": 85, "magnetic_order": "none"}, "notes_on_the_results": {"notes": ["The free electrons' plasma energy is 2.12 eV (2.3 across c and 1.7 along c). The plasmon is given for light polarised across c, where the crystal conducts best. That polarisation's ε₁ first rises through zero at 0.48 eV, but with an ε₂ of 20 that is too damped to count as a plasmon. The lowest zero that is sharp, or has little loss, is the plasmon at 16.14 eV.", "Up to 8 eV, the mean ε₂ of the transitions between bands has a local peak of 46 at 2.1 eV. For light polarised across c, the ε₂ of the transitions between bands is already over 1 at 0.3 eV, the lowest energy that is looked at, so no onset is given. A clear window, in which it stays under 1 just above the plasmon, is looked for only where the plasmon lies under 5 eV.", "The absorption of a small sphere of it in water has no strong, clear peak between 0.5 and 5 eV, but rises to 65 μm² per μm³ by 5 eV. The sphere's plasmon needs ε₁ near −3.5 and a small ε₂.", "From 2.28 eV to 2.41 eV, ε₁ is negative for one polarisation and positive for another. But to count as hyperbolic it has to be larger in size than ε₂ in both, and no such range is 0.05 eV wide. Within that stretch it comes nearest at 2.36 eV, where ε is −1.2 + 34i across c and 4.1 + 33i along c."]}, "run_times": {"this_property": ["r²SCAN single point with independent-particle optics (12 atoms, 392 k-points, 225 bands, k·p interpolation between the k-points): 6.0 min on 4 vCPUs (Intel Xeon)."]}}